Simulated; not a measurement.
{"material": "amorphous SiO₂/largely crystalline HfO₂ with an oxide layer of La, at 10.9×10¹⁴ cations/cm²", "family": "thinner and thicker dipole layers between amorphous silica and largely crystalline hafnia", "design": {"dopant": "La", "codopant": null, "share": 50, "cations": 12}, "added_cations_1e14_per_cm2": {"La": 10.88}, "method": "Learned potentials made this structure. NEP89 quenched the two films, and PET-MAD relaxed them, and then, with every mass set to 25 u, melted the middle of the stack at 5000 K, held it at 3200 K for 4.5 ps, cooled it to 1400 K in 9 ps and then to 100 K, and relaxed it. r²SCAN at 500 eV (PAW, Γ point, dipole correction) then relaxed it for up to 12 steps, towards 0.12 eV/Å. Atoms tagged 0 stayed where the potentials put them, and those tagged 2 moved as one body. The undoped stacks' and crystalline oxides' values were calculated beforehand in the DFT code, with the same PAW files. A threshold shift is the vacuum step of a blank, which is the same stack with a layer of HfO₂, less this stack's. The blank's layer has as many cations as this one. What HSE06 adds to the blank is taken from a blank with eight. No cell was tested for whether bonds still join the silica to the hafnia.", "check_against_measurements": "At this dose the method failed its check. With La, Al and Y, mean shifts from the blank were 0.37 V off, where predicting no shift gives 0.29, though the three came out in the measured order. From the stack with no layer, which wasn't the check's zero, they were 0.20 V off. The measured values were interpolated or scaled from other doses, and the other elements and quantities are unchecked at this one. Measured with La alone, in other stacks: −55 mV for each 10¹⁴/cm² (Suarez-Segovia et al., IEEE Electron Device Letters), and −0.35 V from a cap of unknown dose (Sato et al., VLSI Symposium 2008).", "limits": "There is no silicon channel, gate metal or fixed charge, and the layer was put at the interface by hand. The potentials have no explicit long-range electrostatics. PET-MAD's energies favour large dipoles more than r²SCAN's do, so it probably exaggerates differences between layers. The slab's free faces can set its gap. The melt's height is fixed by an assumed volume for each oxide, which the added thickness mostly repeats.", "note": "This is one small glass. Its step scatters from glass to glass by 0.6 to 1.2 V, depending on the layer, so only the mean of many is a prediction. A state's shares are as the DFT code divides it among the atoms, and another division would give other shares.", "zero_of_the_shifts": "The blank only adds HfO₂ to HfO₂, which should shift nothing, yet its vacuum step lies 0.41 ± 0.05 V from that of the stack with no layer, for an unknown cause. So the zero of these shifts is unsure by about that much, and those from the blank were mostly more negative than the measured ones.", "threshold_shift_of_all_cells_V": {"mean": -0.911, "standard_error": 0.063, "cells": 128, "mean_from_the_stack_with_no_layer": -0.501}, "r2SCAN": {"vacuum_step_hafnia_less_silica_eV": -0.225, "slab_gap_eV": 4.13, "highest_filled_state_shares": {"O": 0.95, "Si": 0.0, "Hf": 0.04, "La": 0.0}, "lowest_empty_state_shares": {"O": 0.63, "Si": 0.28, "Hf": 0.01, "La": 0.09}, "threshold_shift_V": -0.887, "largest_force_left_eV_per_angstrom": 0.142, "dopants": {"La": {"effective_coordination_number": 5.45, "oxygen_bond_angstrom": 2.453, "share_of_its_oxygens_on_Si": 0.32, "share_of_its_oxygens_on_Hf": 0.59}}, "Si_O_Si_bridges": 42, "oxygens_on_one_Si": 12, "O_O_bonds": 0}, "structure_from_the_learned_potentials": {"cell_angstrom": [10.5, 10.5, 31.0], "elements": "O O O Si O Si Si Si O O O O O O Si O Si Si O O O O O O Si O Si O O Si Si Si O Si O O O Si Si O O O O O O O O Si O O O Si O Si O O O O O O Si O Si O Si O Si O Si O Si O O O O O O O Hf O O O O O O Hf Hf Hf O Hf O Hf O O Hf O O O O O O O O O O Hf O O Hf O O O O Hf O Hf Hf O O O O Hf O Hf O O Hf O O O Hf Hf O O Hf Hf Hf Hf O Hf Hf O O Hf O O La O La O La O La La La La La O O O O O O O O O La O O La O La O La", "tags": "101000111111111001111000110001010101111100111011101011100000001001110000112112112122122211111222121211211222112211112222212112211111212222212221111111111111111111111111111111", "positions_angstrom": [[7.971, 6.067, 10.365], [4.009, 0.845, 5.746], [2.64, 7.992, 12.214], [4.506, 9.771, 5.861], [3.148, 3.468, 6.214], [2.521, 4.906, 6.81], [4.594, 6.089, 8.969], [8.969, 2.986, 9.231], [5.097, 2.7, 12.994], [1.395, 4.826, 13.886], [0.72, 10.241, 14.171], [0.148, 2.441, 14.654], [3.757, 6.617, 10.262], [7.454, 6.562, 14.554], [4.805, 3.852, 11.967], [4.399, 2.02, 8.106], [7.486, 9.611, 6.053], [3.919, 2.056, 9.702], [0.788, 4.528, 16.305], [4.479, 0.893, 10.701], [2.595, 1.413, 14.533], [7.993, 0.663, 5.911], [10.472, 0.589, 6.296], [8.596, 8.468, 5.638], [8.586, 7.232, 11.307], [7.546, 8.22, 12.023], [9.773, 7.464, 6.194], [3.448, 8.718, 5.15], [9.188, 4.302, 8.324], [5.812, 10.482, 11.216], [3.411, 1.947, 6.809], [9.027, 6.337, 14.184], [0.634, 7.739, 5.305], [1.05, 2.066, 10.86], [2.069, 1.305, 7.467], [7.178, 0.64, 11.718], [1.488, 5.782, 11.317], [1.095, 1.073, 15.026], [1.976, 4.653, 12.361], [7.654, 3.402, 10.096], [2.666, 6.396, 6.102], [0.243, 10.16, 8.691], [9.542, 8.259, 10.375], [2.302, 1.961, 9.839], [1.54, 3.173, 11.956], [9.349, 5.873, 6.121], [6.045, 9.712, 9.81], [2.331, 7.131, 10.892], [1.503, 7.949, 9.734], [8.902, 1.745, 8.19], [4.345, 3.411, 10.472], [9.834, 4.478, 6.835], [5.808, 5.023, 9.126], [0.268, 4.073, 14.861], [10.187, 2.661, 10.227], [1.863, 9.152, 6.99], [10.144, 7.732, 7.771], [6.03, 9.548, 5.28], [9.42, 3.087, 6.03], [0.948, 4.583, 6.984], [9.185, 1.55, 6.589], [3.348, 5.159, 8.167], [6.917, 4.841, 10.291], [7.209, 9.273, 7.615], [2.166, 7.961, 5.876], [6.089, 4.872, 11.721], [0.1, 8.531, 9.124], [9.313, 4.694, 14.473], [1.078, 0.036, 7.352], [4.611, 9.432, 7.459], [5.838, 8.989, 8.414], [5.655, 7.423, 8.802], [6.396, 3.253, 16.633], [4.464, 9.006, 21.27], [1.683, 4.432, 25.798], [8.052, 0.539, 17.518], [4.007, 1.584, 17.288], [4.122, 0.923, 25.847], [5.256, 7.567, 19.845], [9.313, 2.946, 17.414], [1.718, 2.685, 23.841], [0.209, 1.012, 22.227], [1.682, 0.932, 25.794], [6.935, 7.926, 25.798], [5.262, 1.11, 22.205], [5.56, 4.426, 24.324], [0.311, 4.428, 24.322], [8.228, 6.175, 25.422], [3.578, 6.476, 20.199], [0.707, 2.641, 21.114], [8.574, 10.213, 14.713], [5.487, 2.587, 18.397], [10.467, 4.303, 22.237], [4.125, 4.425, 25.848], [5.559, 0.924, 24.325], [9.372, 0.928, 25.85], [0.755, 8.034, 22.192], [1.72, 9.676, 23.84], [7.122, 2.933, 19.522], [9.375, 4.427, 25.848], [2.646, 5.917, 17.727], [6.54, 7.66, 18.05], [9.691, 2.68, 24.032], [4.017, 8.482, 18.462], [8.883, 5.769, 18.039], [8.226, 9.675, 25.423], [9.696, 9.68, 24.034], [4.443, 2.675, 24.035], [2.653, 9.686, 21.825], [4.149, 2.822, 19.909], [6.97, 6.177, 23.839], [9.694, 6.177, 24.029], [9.134, 6.51, 21.018], [8.715, 1.751, 18.988], [6.989, 8.612, 20.547], [8.208, 7.189, 19.273], [8.225, 2.677, 25.425], [4.444, 9.674, 24.032], [6.971, 9.671, 23.841], [6.934, 4.429, 25.795], [1.684, 7.926, 25.792], [3.972, 2.761, 21.898], [1.721, 6.174, 23.836], [3.111, 4.65, 19.355], [8.046, 0.695, 20.719], [4.445, 6.174, 24.032], [0.309, 0.93, 24.325], [2.38, 3.95, 21.341], [1.013, 5.973, 19.664], [5.369, 4.169, 22.184], [6.202, 10.461, 20.853], [2.215, 7.629, 18.779], [9.376, 7.925, 25.844], [2.641, 1.094, 21.314], [0.312, 7.926, 24.32], [5.563, 7.924, 24.325], [2.976, 6.174, 25.42], [2.974, 2.676, 25.423], [4.124, 7.924, 25.848], [0.477, 6.123, 21.558], [2.976, 9.673, 25.422], [6.968, 2.675, 23.842], [6.932, 0.925, 25.795], [10.38, 4.395, 18.178], [5.885, 0.884, 15.355], [3.589, 4.823, 12.538], [5.48, 9.772, 16.813], [4.483, 8.229, 15.115], [7.984, 1.806, 15.564], [1.552, 8.328, 17.072], [5.531, 7.438, 13.29], [4.778, 4.509, 18.22], [2.596, 6.62, 15.572], [9.897, 9.162, 16.439], [4.421, 2.765, 15.195], [9.746, 9.677, 21.06], [2.794, 10.288, 12.719], [0.85, 0.743, 16.59], [0.806, 0.664, 11.594], [6.578, 6.019, 20.095], [4.548, 5.337, 15.267], [9.508, 8.635, 18.879], [0.068, 1.089, 19.64], [1.792, 9.259, 20.101], [5.584, 0.51, 19.111], [9.381, 6.542, 12.561], [9.065, 10.154, 12.565], [5.062, 9.579, 12.349], [9.665, 3.502, 20.005], [7.588, 4.411, 21.38], [1.575, 3.283, 18.923], [6.329, 5.6, 16.674], [10.052, 7.227, 15.044], [2.22, 0.901, 18.554]]}, "structure_after_r2SCAN": {"cell_angstrom": [10.5, 10.5, 31.0], "elements": "O O O Si O Si Si Si O O O O O O Si O Si Si O O O O O O Si O Si O O Si Si Si O Si O O O Si Si O O O O O O O O Si O O O Si O Si O O O O O O Si O Si O Si O Si O Si O Si O O O O O O O Hf O O O O O O Hf Hf Hf O Hf O Hf O O Hf O O O O O O O O O O Hf O O Hf O O O O Hf O Hf Hf O O O O Hf O Hf O O Hf O O O Hf Hf O O Hf Hf Hf Hf O Hf Hf O O Hf O O La O La O La O La La La La La O O O O O O O O O La O O La O La O La", "tags": "101000111111111001111000110001010101111100111011101011100000001001110000112112112122122211111222121211211222112211112222212112211111212222212221111111111111111111111111111111", "positions_angstrom": [[8.0, 6.12, 10.178], [4.009, 0.845, 5.746], [2.562, 7.868, 12.226], [4.506, 9.771, 5.861], [3.148, 3.468, 6.214], [2.521, 4.906, 6.81], [4.585, 6.096, 8.949], [8.954, 2.991, 9.237], [5.423, 3.097, 13.128], [1.22, 4.897, 13.719], [0.339, 10.395, 14.058], [-0.263, 2.625, 14.311], [3.749, 6.635, 10.24], [7.267, 6.841, 14.395], [4.889, 3.982, 11.937], [4.399, 2.02, 8.106], [7.486, 9.611, 6.053], [3.908, 2.096, 9.701], [0.428, 4.652, 16.069], [4.392, 0.928, 10.714], [2.19, 1.648, 14.373], [7.993, 0.663, 5.911], [10.472, 0.589, 6.296], [8.596, 8.468, 5.638], [8.443, 7.348, 11.136], [7.313, 8.275, 11.754], [9.773, 7.464, 6.194], [3.448, 8.718, 5.15], [9.188, 4.302, 8.324], [5.733, 10.526, 11.171], [3.411, 1.947, 6.809], [8.827, 6.576, 14.017], [0.634, 7.739, 5.305], [1.05, 2.027, 10.816], [2.069, 1.305, 7.467], [7.059, 0.774, 11.658], [1.463, 5.708, 11.142], [0.671, 1.304, 14.792], [1.896, 4.628, 12.252], [7.638, 3.456, 10.084], [2.666, 6.396, 6.102], [0.243, 10.16, 8.691], [9.458, 8.368, 10.28], [2.291, 2.117, 9.769], [1.5, 3.129, 11.929], [9.349, 5.873, 6.121], [5.992, 9.802, 9.75], [2.285, 7.101, 10.849], [1.472, 7.942, 9.709], [8.902, 1.745, 8.19], [4.456, 3.406, 10.488], [9.834, 4.478, 6.835], [5.805, 5.022, 9.0], [-0.045, 4.225, 14.609], [10.155, 2.633, 10.232], [1.863, 9.152, 6.99], [10.144, 7.732, 7.771], [6.03, 9.548, 5.28], [9.42, 3.087, 6.03], [0.948, 4.583, 6.984], [9.185, 1.55, 6.589], [3.348, 5.159, 8.167], [6.923, 4.92, 10.17], [7.209, 9.273, 7.615], [2.166, 7.961, 5.876], [6.043, 5.111, 11.567], [0.085, 8.554, 9.11], [9.055, 4.93, 14.198], [1.078, 0.036, 7.352], [4.611, 9.432, 7.459], [5.838, 8.989, 8.414], [5.655, 7.423, 8.802], [5.809, 3.494, 16.245], [3.958, 9.35, 20.984], [1.09, 4.898, 25.405], [7.335, 0.949, 17.091], [3.484, 1.946, 16.944], [3.529, 1.389, 25.455], [4.75, 7.932, 19.505], [8.687, 3.374, 16.998], [1.125, 3.152, 23.448], [-0.404, 1.515, 21.843], [1.089, 1.398, 25.402], [6.342, 8.393, 25.406], [4.707, 1.55, 21.824], [4.967, 4.892, 23.932], [-0.282, 4.895, 23.93], [7.635, 6.641, 25.03], [3.08, 6.843, 19.844], [0.139, 3.101, 20.711], [8.17, 10.476, 14.416], [4.927, 2.93, 18.067], [9.895, 4.745, 21.841], [3.532, 4.891, 25.456], [4.966, 1.39, 23.933], [8.78, 1.394, 25.458], [0.208, 8.484, 21.808], [1.127, 10.143, 23.448], [6.575, 3.339, 19.118], [8.782, 4.893, 25.455], [2.134, 6.341, 17.364], [6.049, 8.03, 17.68], [9.098, 3.146, 23.64], [3.53, 8.869, 18.153], [8.406, 6.216, 17.659], [7.633, 10.141, 25.031], [9.103, 10.146, 23.642], [3.85, 3.141, 23.642], [2.139, 10.08, 21.497], [3.563, 3.211, 19.538], [6.377, 6.644, 23.446], [9.101, 6.644, 23.636], [8.618, 6.908, 20.654], [8.131, 2.126, 18.523], [6.47, 8.984, 20.193], [7.711, 7.606, 18.95], [7.632, 3.143, 25.032], [3.852, 10.14, 23.64], [6.378, 10.138, 23.449], [6.341, 4.895, 25.402], [1.091, 8.392, 25.399], [3.395, 3.202, 21.526], [1.128, 6.64, 23.443], [2.564, 5.056, 18.962], [7.459, 1.11, 20.303], [3.852, 6.641, 23.639], [-0.284, 1.397, 23.932], [1.824, 4.407, 20.985], [0.503, 6.401, 19.306], [4.799, 4.609, 21.789], [5.658, 10.832, 20.545], [1.714, 8.028, 18.453], [8.783, 8.391, 25.452], [2.082, 1.49, 20.999], [-0.281, 8.392, 23.927], [4.97, 8.39, 23.932], [2.383, 6.64, 25.028], [2.382, 3.142, 25.031], [3.532, 8.39, 25.456], [-0.024, 6.553, 21.194], [2.383, 10.14, 25.03], [6.375, 3.141, 23.45], [6.339, 1.392, 25.402], [9.812, 4.745, 17.808], [5.162, 1.096, 14.908], [3.517, 4.735, 12.505], [4.961, 10.148, 16.576], [3.634, 8.868, 14.704], [7.242, 2.051, 14.924], [1.089, 8.77, 16.772], [5.254, 7.431, 13.131], [4.218, 4.838, 17.789], [2.07, 7.136, 15.214], [9.414, 9.503, 16.172], [3.857, 3.192, 14.939], [9.226, 10.158, 20.687], [2.844, 10.247, 13.0], [0.363, 1.087, 16.362], [0.836, 0.604, 11.481], [6.076, 6.37, 19.671], [4.372, 6.072, 14.893], [8.977, 9.071, 18.546], [-0.516, 1.494, 19.231], [1.31, 9.68, 19.754], [4.963, 0.871, 18.835], [9.262, 6.795, 12.428], [8.989, 10.233, 12.357], [5.007, 9.596, 12.277], [9.077, 3.899, 19.606], [7.066, 4.782, 21.014], [1.002, 3.679, 18.636], [6.04, 5.856, 16.489], [9.882, 7.443, 14.87], [1.723, 1.281, 18.293]]}, "run_times": ["melt and quench of 2 cells with the learned potential PET-MAD, 64 runs (174 atoms): 2,395 to 6,739 s each on 4 vCPUs (AMD EPYC, Intel Xeon).", "r²SCAN relaxation, 128 runs (174 atoms): 139 to 1,175 s each on 16 vCPUs (AMD EPYC, Intel Xeon).", "HSE06 single point, 4 runs (174 atoms): 492 to 1,382 s each on 16 vCPUs (AMD EPYC, Intel Xeon)."]}